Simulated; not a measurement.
{"formula": "Ba2ZnPN", "space_group": "P2_1/m", "property": "Raman spectrum", "method": {"name": "harmonic modes at Γ, from force constants by displacements in r²SCAN+rVV10, and Born charges and Raman tensors by perturbation theory in r²SCAN, with Placzek's formula for a powder's areas at 532 nm and 300 K, off resonance", "program": "The DFT code, with our own scripts for the modes, their symmetries and their areas", "known_error": "In our tests on 40 insulators, half of 110 measured Raman lines were met within 1.4%, and nine in ten within 7%; the line of largest area was the one that is measured strongest in 8 of 10 crystals (whose spectra we took from memory), and no efficiency was set against a measured one."}, "notes": ["Strongest means of largest area. Widths aren't calculated, and a narrow line may stand taller.", "Only a few kinds of bond are examined in naming a mode's motion, so it may also stretch others."], "caution": "Some of these results are doubtful; see the notes after them.", "structure": {"cell": {"a": 7.034, "b": 4.08, "c": 9.05, "beta": 108.22}, "sites": [["Ba", "2e", 0.1811, 0.25, 0.3814], ["Ba", "2e", 0.2114, 0.25, 0.9633], ["Zn", "2e", 0.5343, 0.25, 0.7462], ["P", "2e", 0.655, 0.25, 0.3018], ["N", "2e", 0.822, 0.25, 0.827]], "relaxed_in": "r²SCAN+rVV10", "starting_structure": "a calculated one from the Alexandria database"}, "values": {"lines_allowed_by_symmetry": 15, "strongest_line_cm-1": 542, "strongest_line_percent_of_area": 18, "strongest_line_efficiency_1e-9_per_cm_per_sr": 930, "total_efficiency_1e-9_per_cm_per_sr": 5300, "lines": [{"frequency_cm-1": 58, "symmetry": "Ag", "area_percent_of_strongest": 41, "kinetic_energy_and_motion": "Ba 79%, Zn 18%"}, {"frequency_cm-1": 63, "symmetry": "Bg", "area_percent_of_strongest": 40, "kinetic_energy_and_motion": "Ba 83%"}, {"frequency_cm-1": 76, "symmetry": "Bg", "area_percent_of_strongest": 32, "kinetic_energy_and_motion": "Ba 95%"}, {"frequency_cm-1": 83, "symmetry": "Ag", "area_percent_of_strongest": 4, "kinetic_energy_and_motion": "Ba 84%"}, {"frequency_cm-1": 90, "symmetry": "Ag", "area_percent_of_strongest": 79, "kinetic_energy_and_motion": "Ba 72%, Zn 19%"}, {"frequency_cm-1": 111, "symmetry": "Bg", "area_percent_of_strongest": 5, "kinetic_energy_and_motion": "Zn 58%, Ba 22%, P 20%"}, {"frequency_cm-1": 118, "symmetry": "Ag", "area_percent_of_strongest": 30, "kinetic_energy_and_motion": "Ba 69%, Zn 16%"}, {"frequency_cm-1": 130, "symmetry": "Ag", "area_percent_of_strongest": 45, "kinetic_energy_and_motion": "P 41%, Zn 28%, Ba 26%"}, {"frequency_cm-1": 147, "symmetry": "Ag", "area_percent_of_strongest": 44, "kinetic_energy_and_motion": "Ba 34%, Zn 32%, P 29%"}, {"frequency_cm-1": 156, "symmetry": "Ag", "area_percent_of_strongest": 83, "kinetic_energy_and_motion": "Zn 40%, Ba 34%, P 18%"}, {"frequency_cm-1": 245, "symmetry": "Bg", "area_percent_of_strongest": 3, "kinetic_energy_and_motion": "N 88%; turns ZnN groups"}, {"frequency_cm-1": 258, "symmetry": "Ag", "area_percent_of_strongest": 17, "kinetic_energy_and_motion": "P 63%, Zn 33%; stretches Zn–P"}, {"frequency_cm-1": 259, "symmetry": "Bg", "area_percent_of_strongest": 37, "kinetic_energy_and_motion": "P 73%, Zn 17%; stretches Zn–P"}, {"frequency_cm-1": 306, "symmetry": "Ag", "area_percent_of_strongest": 13, "kinetic_energy_and_motion": "N 80%, P 16%; turns ZnN groups"}, {"frequency_cm-1": 542, "symmetry": "Ag", "area_percent_of_strongest": 100, "kinetic_energy_and_motion": "N 90%; stretches Zn–N"}], "optical_modes_by_where_symmetry_allows_them": {"Raman": "10Ag + 5Bg", "infrared": "4Au + 8Bu"}, "mean_electronic_permittivity": 7.92}, "ground_state": {"method": "r²SCAN+rVV10", "program": "dft", "energy_above_hull_meV_per_atom": 30, "magnetic_order": "none"}, "notes_on_the_results": {"notes": ["The line at 156 cm⁻¹ is 83% as strong as the strongest, so a small error could make them change places.", "In the vibration at 542 cm⁻¹, with the largest move of an atom taken as 0.1 Å, the first-order changes of length include +0.11 Å for Zn–N (1.92 Å long) and −0.10 to +0.01 Å for Ba–N (2.63 to 2.85 Å long, and changing most at 2.63).", "For the three strongest lines, the sites with at least 15% of the kinetic energy are: N (90%) in the Ag line at 542 cm⁻¹; Zn (40%), Ba2 (19%), P (18%) and Ba1 (16%) in the Ag line at 156 cm⁻¹; Ba2 (65%) and Zn (19%) in the Ag line at 90 cm⁻¹. An element's sites are numbered in the structure's order.", "With a least direct gap of only 0.97 eV in r²SCAN+rVV10, the Raman strengths are rough, and in our test a gap of 1.2 eV gave ZnO the wrong strongest line. They grow fast as a gap narrows, so any error in the gap shows in them, and a laser of 2.33 eV that is near the real gap, or above it, gives other strengths, by resonance.", "A separate calculation of its harmonic spectrum, by frozen waves, found no imaginary mode at its own wavevectors.", "The remaining notes are on the crystal's structure and ground state.", "At its size, the gap in r²SCAN+rVV10 is typically 20 to 40% too narrow, by our tests, and can be under half the real one."]}, "run_times": {"this_property": ["r²SCAN+rVV10 finite-difference Γ-point phonons with their ground state (10 atoms, 96 k-points): 2.1 min on 16 vCPUs (Intel Xeon).", "r²SCAN DFPT permittivity and Born charges with their ground state (10 atoms, 96 k-points, 624-point k-mesh for the density and further k-points of its own for the field's response): 75 s on 16 vCPUs (AMD EPYC).", "r²SCAN DFPT Raman tensors and χ⁽²⁾ with their ground state (10 atoms, 72 k-points, 945-point k-mesh for the density and further k-points of its own for the field's response): 7.0 min on 16 vCPUs (AMD EPYC).", "Together these used 2.7 vCPU-hours."]}}